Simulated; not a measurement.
{"material": "amorphous Ge₂₉Sb₁₉Se₂₉Te₂₃", "nominal_atomic_percent": {"Ge": 29.0, "Sb": 19.0, "Se": 29.0, "Te": 23.0}, "how_its_cells_were_made": "A learned potential (a NEP) cooled 6 melts of about 100 atoms (starting temperature 1200 K) at 0.7 to 2.1 K/ps, under 0.3 GPa, and another, PET-MAD, annealed them. VASP, in r²SCAN+rVV10 without spin, then relaxed each glass's atoms and volume at 0 K. The melts were cooled under a load, which was chosen to bring six trial glasses near their measured densities. So fast a quench leaves more disorder than a real glass has, and the composition may really crystallise or unmix.", "cells": 6, "density": {"method": "The volume that VASP's r²SCAN+rVV10 gave after the learned potential's quench.", "known_error": "It was about 4% under the measured density in 32 chalcogenide glasses and films.", "g_per_cm3": 5.28}, "thermal_conductivity": {"method": "Calculated by the harmonic theory of Allen and Feldman, in r²SCAN+rVV10 without spin, by our plane-wave PAW DFT code. That relaxed each cell's atoms again at its volume, to 0.003 eV/Å, and found its force constants by perturbation theory, at 300 eV and Γ. They were interpolated to 4×4×4 wavevectors, with the long-ranged forces of the Born charges. Those forces are left out in cells 1, 2, 5 and 6, where the filled and empty levels at that k-point, which may be a defect's, lie within 0.5 eV, and the levels there are smeared by 0.05 eV. A mode's diffusivity sums its couplings to the others by the heat flux, and we gave that sum's delta function a Gaussian's standard deviation of 0.32 to 0.36 meV, which is four spacings of the lower half of the modes. The modes have Bose–Einstein statistics, and the structure is frozen at every temperature. Anharmonicity, the long free paths of sound waves, any electrons' heat and a film's interfaces are left out.", "known_error": "It usually reads low, and it failed its check on changes. For about 35 chalcogenide glasses and films at room temperature, it gave a median of about 0.75 of the measured value, and 0.6 to 1.15 for eight in ten. Most bulk selenides read about 0.7, as did Ge₂Sb₂Te₅, the best-measured film, while one laboratory's films and two Te-rich glasses mostly read high. It followed the changes among bulk Ge–Ga–Se glasses, but among like tellurides it did worse than assuming none. Other temperatures are unchecked, and many such glasses soften or crystallise below 600 K.", "numerical_tests": "In tests on about ten chalcogenide cells, another k-point moved the value at 300 K by up to 4%, and the recommended 500 eV by about 1% at most. Leaving out the Born charges' forces lowered it by 2 to 6%. VASP's force constants, with our own sum, gave 7% more in one cell. Twice the atoms moved GeSe₂'s by −1 ± 3%.", "at_300_k_w_per_m_k": 0.158, "its_standard_error_over_the_cells": 0.004, "by_cell_at_300_k_w_per_m_k": {"1": 0.165, "2": 0.157, "3": 0.16, "4": 0.168, "5": 0.158, "6": 0.141}, "thermal_diffusivity_at_300_k_mm2_per_s": 0.12, "by_temperature_w_per_m_k": {"100 K": 0.146, "150 K": 0.153, "200 K": 0.156, "250 K": 0.157, "300 K": 0.158, "400 K": 0.159, "500 K": 0.159, "600 K": 0.159}}, "minimum_thermal_conductivity": {"method": "Cahill and Pohl's formula, for comparison, with the speeds of sound from Voigt's averages of VASP's r²SCAN+rVV10 elastic constants. For those a learned potential proposed how the ions follow a strain.", "known_error": "It reads high. For about 35 chalcogenides, the value at 300 K was a median 1.3 times the measured one, and 1.1 to 2.1 for eight in ten. Such cells' Young's moduli average about 14% under the measured ones, so the speeds are probably a little low.", "longitudinal_and_transverse_speeds_km_per_s": [2.47, 1.35], "at_300_k_w_per_m_k": 0.29, "at_high_temperature_w_per_m_k": 0.3}, "thermodynamics": {"method": "Our harmonic sums over the same r²SCAN+rVV10 modes of our DFT code, at constant volume.", "known_error": "They weren't checked against measurements. They leave out anharmonicity, expansion, the glass transition and the configurational entropy.", "heat_capacity_j_per_g_k": {"100 K": 0.197, "150 K": 0.226, "200 K": 0.239, "250 K": 0.245, "300 K": 0.249, "400 K": 0.253, "500 K": 0.255, "600 K": 0.256}, "vibrational_entropy_at_300_k_j_per_k_and_mole_of_atoms": 44.4, "zero_point_energy_mev_per_atom": 22.4}, "vibrations": {"method": "Our sums over the same harmonic r²SCAN+rVV10 modes and Allen–Feldman diffusivities of our DFT code, with the cells pooled. A participation ratio is 1 where all atoms share a mode's energy equally.", "known_error": "They weren't checked against measurements. In four cells of various glasses, VASP's wavenumbers agreed within about 5 cm⁻¹ (root mean square). So small a cell describes the lowest band poorly, and overstates a localised mode's participation ratio.", "columns": ["per cent of the modes", "their mean diffusivity in mm²/s", "per cent of the conductivity at 300 K", "their mean participation ratio at Γ", "per cent of the infrared intensity at Γ, by the Born charges of cells 3 and 4"], "by_wavenumber_per_cm": {"0 to 20": [2.3, 0.541, 10.7, 0.37, 0.7], "20 to 40": [9.3, 0.305, 24.4, 0.45, 2.6], "40 to 60": [13.0, 0.213, 23.8, 0.46, 3.9], "60 to 80": [13.0, 0.152, 16.9, 0.46, 6.2], "80 to 100": [10.9, 0.108, 10.0, 0.4, 8.5], "100 to 120": [7.1, 0.068, 4.1, 0.27, 8.9], "120 to 140": [6.3, 0.048, 2.5, 0.2, 11.8], "140 to 160": [7.8, 0.039, 2.5, 0.19, 10.3], "160 to 180": [7.1, 0.035, 2.0, 0.16, 10.6], "180 to 200": [5.5, 0.024, 1.1, 0.13, 7.3], "200 to 220": [6.3, 0.022, 1.1, 0.1, 9.6], "220 to 240": [4.0, 0.011, 0.3, 0.07, 5.9], "240 to 260": [3.4, 0.01, 0.3, 0.07, 5.1], "260 to 280": [3.2, 0.007, 0.2, 0.06, 6.4], "280 to 300": [0.9, 0.004, 0.0, 0.04, 2.2]}}, "notes_on_the_results": {"remarks": ["1 of the 6 melts showed Bragg peaks at first, and ended amorphous only when cooled again, faster."]}, "run_times": ["r²SCAN+rVV10 relaxation, perturbation theory and Allen–Feldman sums in our DFT code, 4 runs (96 to 104 atoms): 858 to 3,092 s each on 16 vCPUs (AMD EPYC).", "r²SCAN+rVV10 relaxation, perturbation theory with a field and Allen–Feldman sums in our DFT code, 2 runs (96 to 104 atoms): 1,035 to 1,232 s each on 16 vCPUs (AMD EPYC)."]}